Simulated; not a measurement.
{"formula": "ZnTe", "space_group": "P-3m1", "property": "orbital make-up of the electronic states", "method": {"name": "r²SCAN+rVV10, with Löwdin's projections of the states", "program": "our DFT code", "known_error": "In our tests on 61 crystals, our DFT code and VASP agreed within 0.05 eV on a centre and 1 point on a share nine times in ten, but another choice of orbitals often changes a share by 10 to 60% of itself, and typically moves a centre by 0.1 eV, or by 0.3 for an early metal's d and 0.7 for a metal's p."}, "notes": ["Our DFT code projects the states on free atoms' orbitals, made orthogonal by Löwdin's method, and our own script averages over energy, so counts and shares are approximate.", "A shell's centre is the mean energy of the middle 80% of its filled states, over all its element's atoms, and its marks are the means around their 10% and 90% points. Its count includes its share of the bonds, so a formally empty shell has one too.", "In our tests against measurement (in arXiv:1505.05245 and arXiv:2007.11150), r²SCAN put the d states of Zn and Cd 1.6 to 3.2 eV too high.", "Energies are from the valence-band top, and states are counted down to −17 eV. A shell may have gaps between its marks, so its centre is a mean and needn't be a level. Weight in a distant band can pull a mark far out, and the centre too.", "The shares of the highest filled and the lowest empty state are means over any states that are degenerate with them. Those within 0.3 eV can differ, since a flatter band nearby can outweigh that state.", "These states are calculated without spin–orbit coupling, which would split Te 5p.", "The remaining notes are on the crystal's structure and ground state.", "The gap in r²SCAN+rVV10 is typically 20 to 30% too narrow, by our tests.", "With spin–orbit coupling a gap in r²SCAN+rVV10 is usually too narrow, so it needn't be nearer the real one than the gap without."], "caution": "Some of these results are doubtful; see the notes after them.", "values": {"filled_shells": {"Zn 3d": {"electrons_per_atom": 10.0, "centre_eV": -7.14, "lower_mark_eV": -7.3, "upper_mark_eV": -6.9}, "Te 5s": {"electrons_per_atom": 1.9, "centre_eV": -11.09, "lower_mark_eV": -11.8, "upper_mark_eV": -6.9}, "Te 5p": {"electrons_per_atom": 4.9, "centre_eV": -2.46, "lower_mark_eV": -5.2, "upper_mark_eV": -0.9}}, "shares_within_0.3_eV_of_the_valence_band_top_percent": {"Te 5p": 93, "Zn 3d": 4, "the rest": 3}, "shares_within_0.3_eV_of_the_conduction_band_bottom_percent": {"Te 5s": 11, "Te 5p": 7, "Zn 3d": 1, "the rest": 81}, "shares_of_the_highest_filled_state_percent": {"Te 5p": 94, "Zn 3d": 4, "the rest": 2}, "shares_of_the_lowest_empty_state_percent": {"Te 5s": 11, "Te 5p": 5, "Zn 3d": 1, "the rest": 83}}, "structure": {"cell": {"a": 4.269, "c": 7.158}, "sites": [["Zn", "2d", "1/3", "2/3", 0.1275], ["Te", "2d", "1/3", "2/3", 0.7391]], "relaxed_in": "r²SCAN+rVV10", "starting_structure": "a calculated one from the Alexandria database"}, "ground_state": {"method": "r²SCAN+rVV10", "program": "our DFT code", "energy_above_hull_meV_per_atom": 106, "magnetic_order": "none"}, "notes_on_the_results": {"notes": ["The rest of the states lies in shells that aren't named, such as most elements' outer s, or in no orbital, as between the atoms. At the conduction-band bottom it is so large that the named shells are a poor description. Most metals' empty p shells aren't projected on, so their neighbours' counts and shares take in part of that weight.", "The remaining notes are on the crystal's structure and ground state.", "The crystal lies 106 meV per atom above another structure of this formula, a measured one (COD 1540181) in space group F-43m."]}, "run_times": {"this_property": ["Our DFT code, r²SCAN+rVV10 single point with density of states (4 atoms, 196 k-points, 1,800-point k-mesh for the density of states): 17 s on 4 vCPUs (AMD EPYC)."]}}